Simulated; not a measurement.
{"formula": "PrInO3", "space_group": "Pnma", "property": "point defect", "of": {"defect": "Zr on Pr's site"}, "method": {"name": "HSE06 supercell at one k-point, with the atoms held where r²SCAN left them after a search in PBEsol, and corrected for its size", "program": "VASP 6.6.1, with our DFT code for the band gap and the permittivities, and pydefect 0.10.1 for the correction", "known_error": "Twenty donors' levels were 0.13 eV from measured ones on average, but the eight deeper than 0.1 eV were 0.3 off and the worst 1.2."}, "notes": ["Charges from +1 to −1 were calculated, in a supercell of 80 atoms whose images lie 11.4 Å apart. There, at one mean-value k-point, away from Γ, VASP relaxed eleven defect structures with PBEsol, and then, with r²SCAN, the best at each charge that the defect held. A relaxation stops, often at its first step in the second functional, once it is predicted to gain under 4 meV more in the first or 8 meV in the second, and that gain is counted. One that runs out of steps may have up to 50 meV left. The size correction (after Kumagai and Oba) uses a static permittivity of 18 to 22 by axis.", "Only the nearest neighbours are listed, so longer bonds may be left out.", "The remaining notes are on the crystal's structure and ground state.", "Pr is calculated as trivalent, with its 4f electrons held in the core, so their moment and levels are left out. Its PAW file is pslibrary's, regenerated with an added f projector that was set by agreement with VASP.", "Pr's filled 4f level can really lie above the anions' bands, and narrow the gap greatly.", "The gap in r²SCAN is usually too narrow, unless a real 4f level lies inside it."], "caution": "Some of these results are doubtful; see the notes after them.", "structure": {"cell": {"a": 5.958, "b": 8.205, "c": 5.676}, "sites": [["Pr", "4c", 0.0606, 0.25, 0.4812], ["In", "4a", 0, 0, 0], ["O", "4c", 0.4526, 0.25, 0.6182], ["O", "8d", 0.1971, 0.5618, 0.6945]], "relaxed_in": "r²SCAN", "starting_structure": "a calculated one from the Materials Project"}, "values": {"host_band_gap_eV": 4.21, "stable_charges": [1, -1], "further_charges_may_be_stable": true, "transition_levels": [{"charges": "+1/-1", "above_valence_band_eV": 4.17, "below_conduction_band_eV": 0.04}]}, "ground_state": {"method": "r²SCAN", "program": "our DFT code", "energy_above_hull_meV_per_atom": 0, "magnetic_order_without_4f_moments": "none"}, "notes_on_the_results": {"notes": ["VASP then ran HSE06 on three of the defect's structures and on the perfect cell, with the atoms held. Those are the states that were stable in r²SCAN or might become so, with any other spin that lay lowest in PBEsol but that neither of the two could hold, and the hybrid hasn't tested any other charge. The valence-band top is the perfect cell's highest level, moved by r²SCAN's step from its k-point to the true top, and the gap of 4.2 eV is HSE06's by our DFT code. The 4f electrons of Pr are held in the core, so any band edge, level or trapping that they would bring is left out.", "As the Fermi level rises through the gap, the defect's charge goes from +1 to −1. (+1/−1) lies 4.17 eV above the valence-band top and 0.04 eV below the conduction-band bottom. It takes more than one electron at once, but there the charge 0 lies 0.02 eV higher by a hydrogen-like estimate, so near that a negative U isn't shown.", "Counting from the valence-band top, the study from r²SCAN's energies, in the same gap, has (+1/0) shallow, about 0.014 eV from the conduction-band bottom by a hydrogen-like model.", "At a charge of +1, it has 6 O at 2.11 to 2.29 Å, where Pr had 6 O at 2.36 to 2.67 Å. At a charge of −1, it has 6 O at 1.93 to 2.31 Å, where Pr had 6 O at 2.36 to 2.67 Å (of which 1 O is now 3.59 Å away), and lies 0.5 Å off the site, and one O atom has moved 1.4 Å towards the defect's site.", "In HSE06 some of the charge is in a band at a charge of 0, so that state is left out.", "Where Zr has a partly filled d or f shell, its levels are less sure, since its structures and spins come from semilocal functionals, and a hybrid too can misplace such a shell. At a charge of −1 the extra electrons spread widely from each of the search's usual starting structures that settled in PBEsol, whose conduction band lies too low. So four distorted starting structures were relaxed again at a k-point where that band lies 0.60 eV higher. The lowest structure that kept those electrons localised was relaxed in r²SCAN at the usual k-point, and kept them there too.", "A charge of 0 came out stable in r²SCAN, and here its energy is only an estimate, so the level that skips it may be false.", "The level (+1/−1) lies so near the conduction-band bottom that the charge −1 may not be stable. HSE06 often makes so wide a gap too narrow, by a few tenths of an eV or, in the widest, by over 2 eV, so levels may lie further from one edge or both than is given, and one just inside the true gap may be missed.", "The remaining notes are on the crystal's structure and ground state.", "Learned potentials relaxed some other structures of this formula and put them higher, and DFT didn't calculate them, so one may still be lower."]}, "run_times": {"this_property": ["Our DFT code, r²SCAN single point (20 atoms, 36 k-points): 7 s on 4 vCPUs (AMD EPYC 9R45).", "Our DFT code, HSE06 single point with band energies (20 atoms, 24 k-points, bands at 2 k-points): 57 s on 16 vCPUs (AMD EPYC).", "Our DFT code, r²SCAN single point with band energies (20 atoms, 64 k-points, bands at 4 k-points): 18 s on 4 vCPUs (Intel Xeon 6975P-C).", "Our DFT code, r²SCAN DFPT Γ-point phonons, permittivity and Born charges with their ground state (20 atoms, 36 k-points, 144-point k-mesh for the field's response in a reduced basis): 27 min on 4 vCPUs (Intel Xeon 6975P-C).", "pydefect, finite-size charge corrections, 16 runs: 2 to 3 s each on 4 vCPUs, summing to 37 s.", "Its runs, timed or not, include those on the perfect crystal, and the semilocal search for the defect's structures."]}}